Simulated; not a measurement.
{"formula": "TiNiSi", "space_group": "Pnma", "property": "dilute substitutional solute", "of": {"solute": "B", "on_the_site_of": "Si"}, "method": {"name": "r²SCAN supercell, relaxed in a fixed cell and corrected for its strain", "program": "dft", "known_error": "In pure non-magnetic metals, plain r²SCAN missed 22 measured heats of solution by 0.13 eV on average and up to 0.5, 32 changes of volume by 0.6 Å³ and up to 3.8, with transition metals' the worst, and 18 bindings with a vacancy by 0.07 eV and up to 0.2, and all three heats at saturation were 0.3 to 0.7 eV too high; no compound was checked."}, "notes": ["One atom of B took the place of one of Si in a supercell of 48 atoms that repeats every 9.3 Å, and the atoms were relaxed in the fixed cell."], "caution": "The crystal's structure or ground state is in some doubt; see the notes after the results.", "values": {"replaces": "Si", "heat_of_solution_from_its_element_eV": -0.79, "chemical_potential_of_the_replaced_atom_for_that_heat_from_its_element_eV": -1.8, "heat_of_solution_at_saturation_eV": 0.75, "change_of_volume_Å3_per_solute_atom": -7.3}, "structure": {"cell": {"a": 6.128, "b": 3.642, "c": 6.967}, "sites": [["Ti", "4c", 0.0218, 0.25, 0.1814], ["Ni", "4c", 0.1401, 0.25, 0.5603], ["Si", "4c", 0.2667, 0.25, 0.8787]], "relaxed_in": "r²SCAN", "starting_structure": "a measured one from the Crystallography Open Database"}, "ground_state": {"method": "r²SCAN", "program": "dft", "energy_above_hull_meV_per_atom": 0, "magnetic_order": "none"}, "notes_on_the_results": {"notes": ["Its heat of solution on Si is −0.79 eV, counted from α-rhombohedral B (space group R-3m), so dissolving it gives off heat. That is for the growth of the host that favours the solute most, with a chemical potential, counted from the element at 0 K, of −1.80 eV for Si, in equilibrium with solid TiNi from the Materials Project. At saturation the heat on Si is 0.75 eV, with chemical potentials, counted from the elements at 0 K, of −1.54 eV for B and −1.80 eV for Si, in equilibrium with solid TiB₂ from the Materials Project, solid TiNi from the Materials Project and solid TiNi₃ from the Materials Project. The higher the heat at saturation, the less dissolves there. The other elements' sites weren't calculated, and may be cheaper.", "Relaxing moves the nearest atoms: 4 Ni by 0.10 Å inwards on average; 5 Ti by 0.12 Å inwards. The B ends 0.05 Å off the site, and as nearest neighbours has 4 Ni at 2.19 to 2.30 Å and 5 Ti at 2.42 to 2.52 Å. By the cell's stress and the host's bulk modulus, each atom of B would shrink the crystal by 7.3 Å³, or 57% of a mean atom's volume. For the fixed cell's strain, 0.03 eV has been taken off its energy there. This state has no moments, and no run started with one on the solute.", "No site between the atoms was calculated, and B usually prefers one in a metal. The cell was relaxed again after the B had been pushed 0.3 Å off its place, so that no symmetry could hold it. That gained no more than 0.02 eV. A lower form may still have been missed. Zero-point motion and the entropy of vibrations are left out.", "The remaining notes are on the crystal's structure and ground state.", "Learned potentials relaxed some other structures of this formula and put them higher, and DFT didn't calculate them, so one may still be lower."]}, "run_times": {"this_property": ["Choice of a supercell: 2 s on 16 vCPUs (Intel Xeon).", "r²SCAN single point (12 atoms, 980 k-points): 22 s on 4 vCPUs (AMD EPYC).", "r²SCAN single point, 4 runs: from 10 s (12 atoms, 980 k-points) to 1.9 min (48 atoms, 245 k-points) on 16 vCPUs (AMD EPYC), summing to 3.3 min.", "r²SCAN relaxation in a fixed cell, 3 runs (48 atoms, 3×3×3 k-mesh): from 28 s (4 steps) to 65 s (6 steps) on 16 vCPUs (AMD EPYC), summing to 2.4 min.", "Together these used 93 vCPU-minutes.", "Its runs, timed or not, include those on the perfect crystal, but not any shared ones behind its elements' energies and its competing phases."]}}